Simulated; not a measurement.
{"formula": "Ag2HgSCl2", "space_group": "Cmc2_1", "property": "relaxed structure and formation energy", "method": {"name": "r²SCAN+rVV10", "program": "dft"}, "notes": ["The values with spin–orbit coupling rest on a further run, with no atom moved. All the others leave it out.", "The hull is built from a list of measured and predicted phases of these elements, in the same method. Most of those were relaxed by a learned potential and then loosely by DFT, which in a few left the potential's cell as it was.", "In our tests the cohesive energies of 22 transition metals missed by 0.4 eV per atom on average, and a compound carries its elements' errors in proportion.", "Our list of phases has no other structure of this formula, so none was compared.", "r²SCAN+rVV10 puts Cu's and Ag's filled d levels too high, so such a compound's gap is typically 1 to 2 eV too narrow, and can close."], "caution": "Some of these results are doubtful; see the notes after them.", "values": {"formation_energy_eV_per_atom": -0.518, "energy_above_hull_meV_per_atom": 31, "cohesive_energy_eV_per_atom": 2.65, "band_gap_eV": 1.58, "gap_is_direct": false, "least_direct_gap_eV": 2.0, "density_g_per_cm3": 6.14, "volume_Å3_per_atom": 23.41, "magnetic_order": "none", "formation_energy_with_spin_orbit_eV_per_atom": -0.517, "band_gap_with_spin_orbit_eV": 1.58, "least_direct_gap_with_spin_orbit_eV": 2.0, "dimensions_of_bonding": 3, "is_polar": true, "nearest_neighbours_Å": {"Hg–S": 2.37, "Ag–S": 2.53, "Ag–Cl": 2.56}, "neighbours": {"Ag": "1 S at 2.53 Å and 3 Cl (1 at 2.56, 1 at 2.64 and 1 at 2.71 Å) [AgSCl₃, with angles of 96 to 141°]", "Hg": "2 S at 2.37 and 2.39 Å (174° apart), 4 Cl (2 at 3.13 and 2 at 3.24 Å) and 2 Hg at 3.17 Å", "S": "2 Hg at 2.37 and 2.39 Å and 2 Ag at 2.53 Å", "Cl": "3 Ag (1 at 2.56, 1 at 2.64 and 1 at 2.71 Å) and 2 Hg at 3.13 and 3.24 Å"}, "shortest_distances_of_other_pairs_Å": {"Ag–Ag": 3.47, "Ag–Hg": 3.51}, "lowest_mixture_of_other_formulas": [{"formula": "AgHgSCl", "space_group": "Pbam", "share_of_atoms": 0.667, "formation_energy_eV_per_atom": -0.488, "structure_is_from": "our own calculations"}, {"formula": "AgCl", "space_group": "Fm-3m", "share_of_atoms": 0.333, "formation_energy_eV_per_atom": -0.673, "structure_is_from": "the Materials Project"}], "energy_above_that_mixture_meV_per_atom": 31}, "structure": {"cell": {"a": 14.518, "b": 6.122, "c": 6.322}, "sites": [["Ag", "8b", 0.1643, 0.1174, 0], ["Hg", "4a", 0, 0.4851, 0.3642], ["S", "4a", 0, 0.2092, 0.1002], ["Cl", "8b", 0.1699, 0.2981, 0.6083]], "relaxed_in": "r²SCAN+rVV10", "before_relaxation": {"source": "a calculated one, made by putting other elements into a structure from the Materials Project or the Crystallography Open Database and relaxing it with the learned potential PET-OMat", "space_group": "Cmc2_1", "cell": {"a": 13.549, "b": 7.142, "c": 6.945}, "sites": [["Ag", "8b", 0.1713, 0.1409, 0], ["Hg", "4a", 0, 0.4887, 0.3332], ["S", "4a", 0, 0.2717, 0.0732], ["Cl", "8b", 0.1661, 0.2083, 0.6119]]}}, "notes_on_the_results": {"notes": ["DFT reaches this structure both by itself and after a learned potential has taken the relaxation's first steps. No distortion of lower symmetry was looked for, except any that an order of spins or orbitals brings, so the crystal may be unstable against one.", "The crystal's relaxation moved far from the starting structure.", "Through its 1 S and 3 Cl, Ag shares an edge with 1 Hg, and corners with 7 Ag (Ag–Cl/S–Ag 81 to 141°) and 6 Hg. Through its 2 S and 4 Cl, Hg shares faces with 2 Hg, edges with 2 Ag, and corners with 12 Ag.", "The formation energy is relative to fcc Ag, solid Hg, orthorhombic S₈ and Cl₂ molecules.", "No moments survive from a start with parallel spins.", "The band gap is indirect, from a point near k = (0, 0.55, 0) to Γ. The least direct gap lies at Γ. Here k is in the reciprocal axes of the conventional cell."], "on_the_method": {"known_error": "On compounds with a large volume per atom in our tests, it missed measured formation enthalpies by 0.06 eV per atom and volumes by 1.7% on average. Its competing phases and elements may have used any of our builds. Put on one zero, their energies agreed within 0.13 meV per atom in nine of ten, but about one magnetic run in fifty ended in another state."}}, "run_times": {"relaxation_and_ground_state": ["The learned potential PET-MAD, first guess at the structure, which DFT may not use (12 atoms): 12 s on 4 vCPUs (AMD EPYC).", "r²SCAN+rVV10 single point, 4 runs (12 atoms): from 9 s (24 k-points) to 24 s (144 k-points) on 4 vCPUs (AMD EPYC), summing to 72 s.", "r²SCAN+rVV10 relaxation, 4 runs (12 atoms): from 11 s (24 k-points, 2 steps) to 37 s (36 k-points, 8 steps) on 4 vCPUs, summing to 91 s.", "r²SCAN+rVV10 single point with band energies (12 atoms, 36 k-points, bands at 64 k-points): 9 s on 16 vCPUs (AMD EPYC).", "r²SCAN+rVV10 single point with band energies (12 atoms, 36 k-points, bands at 11 k-points): 12 s on 4 vCPUs (AMD EPYC).", "r²SCAN+rVV10+SOC single point with band energies (12 atoms, 24 k-points, bands at 12 k-points): 12 s on 16 vCPUs (AMD EPYC).", "Together these used 18 vCPU-minutes."]}}